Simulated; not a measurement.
{"formula": "Y2ZnSi2", "space_group": "P4/mbm", "property": "optical response and colour of a metal", "method": {"name": "r²SCAN", "program": "dft", "known_error": "In our tests on 21 metals, its reflectance near 633 nm missed the measured one by 4 percentage points in the median, but by 19 to 28 in copper, TiN and AuAl₂, and in an earlier test by 38 in VN."}, "notes": ["The spectrum is that of independent particles, without local fields or spin–orbit coupling. The free electrons' damping isn't calculated, but taken as 0.1 eV. The transitions between bands are smeared by 0.1 eV, and their lifetimes, which would smooth peaks and dips, are left out.", "A reflectance is a flat surface's at normal incidence, and the colour is that of its mirror reflection in daylight. They and ε are means over polarisations. The film is free-standing and has that mean ε, and the sunlight is AM1.5G. The sphere is far smaller than the wavelength, and a value for a range is a mean over photon energy. The dip is the lowest clear local minimum from 390 to 750 nm, and its place is only rough.", "The lowest plasmon is taken as the first energy at which ε₁ rises through zero with an ε₂ under 2, or under 5 if that zero is sharp. The strongest peak of energy loss can lie far higher. Over 8 eV ε₁ often grazes zero, so the plasmon can be many eV wide, and another zero could have counted. Its energy hasn't been tested against measurement."], "values": {"unscreened_plasma_energy_of_free_electrons_eV": 2.88, "least_unscreened_plasma_energy_over_polarisations_eV": 2.68, "polarisation_of_plasmon_and_onset": "none, as they are those of the mean ε", "lowest_plasmon_eV": 14.98, "interband_onset_eV": null, "reflectance_percent": {"450 nm": 50, "550 nm": 49, "633 nm": 45, "650 nm": 45}, "permittivity_at_633_nm": {"ε1": 8.1, "ε2": 16}, "dip_in_reflectance": {"wavelength_nm": 650, "reflectance_percent": 45}, "interband_ε2": {"0.5 eV": 38, "0.75 eV": 28, "1 eV": 22, "1.25 eV": 23, "1.5 eV": 21, "2 eV": 16, "3 eV": 17, "5 eV": 8.6}, "colour_CIELAB": {"L*": 75, "a*": -3, "b*": -3, "C*": 4}, "sunlight_absorbed_by_an_opaque_piece_percent": 49, "daylight_through_a_10_nm_film_percent": 23, "width_of_hyperbolic_range_eV": 0.0, "absorption_of_a_small_sphere_in_water_um2_per_um3": {"400 to 700 nm": 12, "700 to 1350 nm": 5.7}, "mean_interband_ε2_from_800_to_2500_nm": 25}, "structure": {"cell": {"a": 6.891, "c": 4.277}, "sites": [["Y", "4g", 0.1775, 0.6775, 0], ["Zn", "2b", 0, 0, 0.5], ["Si", "4h", 0.3789, 0.8789, 0.5]], "relaxed_in": "r²SCAN", "starting_structure": "a calculated one from the Alexandria database"}, "ground_state": {"method": "r²SCAN", "program": "dft", "energy_above_hull_meV_per_atom": 69, "magnetic_order": "none"}, "notes_on_the_results": {"notes": ["The free electrons' plasma energy is 2.88 eV (3.0 across c and 2.7 along c). The mean ε₁ first rises through zero at 0.76 eV, but with an ε₂ of 29 that is too damped to count as a plasmon. The lowest zero that is sharp, or has little loss, is the plasmon at 14.98 eV.", "Up to 8 eV, the mean ε₂ of the transitions between bands has a local peak of 20 at 2.4 eV. It is already over 1 at 0.3 eV, the lowest energy that is looked at, so no onset is given. A clear window, in which it stays under 1 just above the plasmon, is looked for only where the plasmon lies under 5 eV.", "The absorption of a small sphere of it in water has no strong, clear peak between 0.5 and 5 eV, but rises to 64 μm² per μm³ by 5 eV. The sphere's plasmon needs ε₁ near −3.5 and a small ε₂.", "From 2.87 eV to 4.92 eV, ε₁ is negative for one polarisation and positive for another, and that is the widest of several such stretches. But to count as hyperbolic it has to be larger in size than ε₂ in both, and no such range is 0.05 eV wide. Within that stretch it comes nearest at 3.43 eV, where ε is −3.2 + 17i across c and 2.9 + 14i along c."]}, "run_times": {"this_property": ["r²SCAN single point with independent-particle optics (10 atoms, 300 k-points, 150-point k-mesh for the optics, 123 bands, k·p interpolation between the k-points): 60 s on 4 vCPUs (AMD EPYC)."]}}